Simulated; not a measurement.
{"formula": "CsAgPbF6", "space_group": "P312", "property": "refractive index and optical absorption", "method": {"name": "r²SCAN by independent particles, moved to HSE06's gap, without excitons, local fields, phonons or spin–orbit coupling", "program": "dft", "known_error": "In our tests on 54 crystals with direct gaps over 1.2 eV, it missed the refractive index measured below the gap by 3% on average, while Abbe numbers were about a quarter too high, and absorption near the edge was often only half the measured."}, "notes": ["If p, d or f levels of Pb form a band edge, spin–orbit coupling mixes them, which can brighten a weak or forbidden transition, though not one that parity forbids, and can shrink the spread between polarisations.", "The onsets share the error of HSE06's gap. In our tests on 80 compounds of Cu or Ag, HSE06 missed the measured gap by 0.35 eV on average, and was usually too narrow.", "In our tests on five halides of Tl or Pb, HSE06's gap with the coupling was 0.4 to 1.0 eV narrower than the measured one.", "The remaining notes are on the crystal's structure and ground state.", "r²SCAN puts Cu's and Ag's filled d levels too high, so such a compound's gap is typically 1 to 2 eV too narrow, and can close."], "caution": "Some of these results are doubtful; see the notes after them.", "values": {"refractive_index_at_long_wavelengths": 1.48, "electronic_permittivity": 2.19, "refractive_index_at_589_nm": 1.5, "refractive_index_at_589_nm_by_polarisation": {"across c": 1.51, "along c": 1.48}, "birefringence_at_long_wavelengths": 0.023, "birefringence_at_589_nm": 0.032, "abbe_number": 30, "onset_of_direct_absorption_at_1_per_μm_eV": 3.3, "onset_above_band_gap_eV": 0.2, "onset_of_direct_absorption_at_10_per_μm_eV": 6.4, "direct_absorption_at_589_nm_per_μm": 0, "efficiency_of_an_ideal_solar_cell_0.5_μm_thick_by_direct_absorption_percent": 2.3}, "structure": {"cell": {"a": 6.154, "c": 6.184}, "sites": [["Cs", "1a", 0, 0, 0], ["Ag", "1d", "1/3", "2/3", 0.5], ["Pb", "1f", "2/3", "1/3", 0.5], ["F", "6l", 0.3984, 0.0453, 0.6909]], "relaxed_in": "r²SCAN", "starting_structure": "a calculated one from the Alexandria database"}, "ground_state": {"method": "r²SCAN", "program": "dft", "energy_above_hull_meV_per_atom": 42, "magnetic_order": "none"}, "notes_on_the_results": {"notes": ["Every transition is moved up by 1.43 eV, which makes the least direct gap 3.10 eV, as in HSE06. That is also its band gap, to within 0.02 eV.", "The transition across r²SCAN's least direct gap, at Γ, is weak: its Kane energy 2|p|²/m is 0.03 eV, as a mean over polarisations (0.04 across c and 0.00 along c). That is summed over the 2 transitions within about 0.03 eV of the lowest. No transition at that point up to 3.0 eV higher has a mean Kane energy of 1 eV.", "Some polarisation reaches 1 per μm at 3.23 eV, and each has done so by 5.96 eV. But they don't all reach it at once until 6.17 eV. By axis, it is first reached at 3.23 eV across c and 5.95 eV along c.", "Up to 10 eV, the mean ε₂, smoothed by 0.1 eV, has 5 peaks, of which the lowest in energy and the most prominent are 0.37 at 3.7 eV, 1.9 at 7.0 eV, 3.6 at 8.5 eV and 1.1 at 9.6 eV.", "Sunlight (AM1.5G) offers 1.4 mA/cm² above the band gap of 3.09 eV, of which a film 500 nm thick on a mirror, with no reflection at its front, absorbs 0.9. With only the radiative loss of a perfect absorber with that gap, a film's efficiency would be 2.3%.", "Spin–orbit coupling, which is left out, narrows the least direct gap by 0.08 eV, and may move the onsets by as much.", "The remaining notes are on the crystal's structure and ground state.", "The crystal's relaxation began in space group C2 with 9 atoms in the primitive cell, and ended within 0.03 Å of the higher symmetry of space group P312."]}, "run_times": {"this_property": ["HSE06 single point with band energies (9 atoms, 45 k-points, bands at 7 k-points): 17 s on 16 vCPUs (AMD EPYC).", "r²SCAN single point with independent-particle optics (9 atoms, 96 k-points, 48-point k-mesh for the optics, 81 bands, k·p interpolation between the k-points): 89 s on 4 vCPUs (Intel Xeon).", "r²SCAN single point with independent-particle optics (9 atoms, 96 k-points, 1 k-point for the optics, 16 empty bands): 43 s on 4 vCPUs (Intel Xeon).", "Together these used 13 vCPU-minutes."]}}